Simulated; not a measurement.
{"film": "amorphous In–Ga–Zn oxide (In:Ga:Zn = 2:3:1)", "defect": "one added O", "series": "Added O atoms in amorphous In–Ga–Zn oxide (In:Ga:Zn = 2:3:1), from site to site", "method": "Plane-wave PAW DFT in our DFT code, at the one k-point (¼, ¼, ¼) and at the film's own fixed lattice. r²SCAN found the structures, with the middle of a smooth cutoff at 330 eV in the searches and then at 540 eV. HSE06, DD-PBE0 and HISS are single points at those structures, at 510 eV. DD-PBE0 has 1/ε∞ = 0.282 of exact exchange, by the film's calculated ε∞, and HISS is a double range-separated hybrid. An even number of electrons was relaxed without spin, and then tested for a lower magnetic state in r²SCAN, but in the hybrids only at a peroxide's saddles with a narrow gap. \"HSE06, relaxed\" is no single point, but has each structure converged again in HSE06. At each charge DFT relaxed starting structures about the site. Where a first round of those gave a form of the wanted sort, with an even number of electrons, a learned potential proposed more. The lowest form of that sort was taken, which needn't be the lowest in the cell. Where hops were searched, it then settled, step by step, into any lower minimum that it reaches with its charge kept, either over less than 0.2 eV or, if that minimum is no hop away, by a way no higher than its lowest hop. The film wasn't annealed about it. At −2 the added O is an oxide ion like the rest, and is taken to be the one that is left over when all O are matched to the perfect film's sites by the least movement. At 0 two O are bonded, as a peroxide. The first starts lay within about 3.5 Å of the chosen O, and were followed wherever they relaxed to. The charge −1, which has one hole within 4.2 Å of the added O, was searched from their forms. A single hole counts as trapped if two atoms have at least 0.45 of its spin in r²SCAN, by Hirshfeld's moments. r²SCAN tends to spread a hole, and to distort the film too little about it. It may find none where a hybrid would, and the hybrids' single points may bind one too weakly. That, or a missed form, would make the correlation energy U too low. So a hole was also relaxed in HSE06 directly, with the metals pushed back from one O near the defect, and the spin set there. It began from r²SCAN's lowest minimum, or from the form with no hole, and r²SCAN's starts may include its result. In \"HSE06, relaxed\", levels and comparisons between sites take the lower of the two forms, unless that hole went over 4.2 Å away. Where it's over 0.1 eV the lower, those comparisons leave out the other methods' values that involve this charge, as a film's means always do. They leave out those values in every method where HSE06's hole didn't stay at the defect, and r²SCAN's lies over 0.2 eV above one that spread or went elsewhere. A formation energy has the Fermi level at the same method's conduction edge, counts O from ½O₂ at rest, and has Kumagai and Oba's correction for a charge's images. A level (q/q′) is the Fermi level at which those charges' lowest forms tie. Unless they say otherwise, levels are counted from the same method's conduction edge in the perfect cell, with its atoms at rest, so a positive one is in the band. The valence edge is that cell's highest filled level, and a level under it means that the holes would rather be in the band. Two charges' forms may lie at different places, and what is calculated from both then includes the energy of that move. The edges are from a 2×2×2 mesh through Γ. Electrons that spread over more than a quarter of the atoms are the band's, and give no value. Atoms' charges and spins, lengths and harmonic wavenumbers are r²SCAN's, the last with all but the defect's own atoms held. A free energy adds the ideal gases, those atoms' modes and an O₂'s spin states, less the chosen O's three modes for each O of the film that those atoms include or replace, and no other change in the film's vibrations or edges. To see whether the glass itself had relaxed, each of r²SCAN's forms was undone and relaxed, which can miss a gain. A form one hop away wasn't, and may include one. It's the end of a hop that was recorded, and others may end lower. In, Ga and Zn count as bonded to O, F or N within 2.65, 2.35 and 2.5 Å, and to Cl within 0.35 more. Two anions are bonded within 2.1 Å, or 2.3 with Cl. A metal's count of O leaves out an added O₂. Its bond to O is broken or made if it passes that length by 0.15 Å on both sides. Coordinates are in Å from the middle of the defect's anions, or from the O that has most of a lone hole, as are a form's distances to the chosen site and to other forms. The film's change leaves out any atom that is added or taken out, with its bonds.", "film's_making": "The film is modelled by 8 cubic, periodic and stoichiometric cells of 174 atoms, with no surface and no hydrogen of their own. A learned potential cooled each from a melt, at 10 K/ps from 1,900 to 700 K, at no pressure. r²SCAN relaxed the cells to zero pressure, though a cube keeps a shear stress of about 1 GPa, and aged them: it put a vacancy (neutral, and +2) or a proton at each O, or a hydride beside each metal atom, relaxed, undid that and relaxed again, and kept any form that was over 0.04 eV lower with no O–O or metal–metal bond. A wider search can still find lower ones. A sputtered or ALD film isn't made so, and its structure may differ.", "known_errors": "At 30 sites of ten such defects in three compositions, r²SCAN's search was repeated with up to twice the starts and other random shakes. Of their 55 forms, 51 kept their energy within 0.05 eV. The other four differed by 0.3 to 0.5 eV (20 to 35% of r²SCAN's mean gap), two each way, so a search can miss a lower form. In cells four times as large, relaxed again in r²SCAN at the lower cutoff and with no new search, 55 formation energies moved by 0.13 eV, and 39 levels by 0.12 (root mean squares; both about 9% of that gap). Those of charged added O, of two holes and of two trapped electrons moved by up to 0.5. At the same structures, 16 r²SCAN levels differed in VASP by 0.04 eV, and 47 formation energies by 0.08 (root mean squares; 3 and 6% of that gap). From each method's conduction edge, 27 two-electron levels of added O, and of N, F or Cl in an O's place, lay on average 0.60 eV higher in r²SCAN than in the RPA with G₀W₀'s edge, and 0.42 higher in HSE06 (20 and 14% of G₀W₀'s gap). DD-PBE0's and HISS's differed from the RPA's by 2 and 4% of it (root mean squares).", "lab_check": "No energy or level of this defect in an amorphous film was compared with a measurement, so those and their trends with composition are unchecked. We found no sound measured energy of a peroxide of In, Ga or Zn. In crystals, the enthalpies of making Li₂O₂, SrO₂ and BaO₂ from their metals' oxides and O₂ were compared with measured ones, at 298 K and with r²SCAN's harmonic modes. HSE06's were too high by 0.29 eV for each added O (a root mean square; 49% of their size), which misses our bar of 0.2 eV, DD-PBE0's by 49%, HISS's by 41% and r²SCAN's by 27%. HSE06's changes between metals were off by 17% of the measured changes, within our bar of 50%. HSE06's gap of amorphous InGaZnO₄ is 21% under measured ones, and DD-PBE0's and HISS's are 8 to 9% over.", "cell": {"atoms": "In24 Ga36 Zn12 O102", "side_Å": 13.04, "film's_density_g/cm³": 5.81}, "site": "cell 4, site 146, an O that was chosen at random, apart from its cell's others", "cell's_gap_eV": {"r²SCAN": 1.7, "HSE06": 2.83, "DD-PBE0": 3.84, "HISS": 3.78, "HSE06, relaxed": 2.9}, "calculated_static_permittivity_in_the_correction": 12.9, "charges": [{"charge": "0", "starting_structures": "51", "it_is": "a peroxide ion", "bonds": ["O–O at 1.497 Å"], "its_anions": [{"atom": "O", "its_metals_(and_how_many_O_each_has)": "Ga at 2.09 Å (6 O), In at 2.26 Å (6 O), In at 2.42 Å (6 O)", "Bader_charge_e": -0.73}, {"atom": "O", "its_metals_(and_how_many_O_each_has)": "In at 2.18 Å (6 O), In at 2.28 Å (6 O)", "Bader_charge_e": -0.72}], "from_the_chosen_site_Å": 2.88, "film's_change": {"furthest_move": "O by 0.98 Å", "move_over_0.5_Å": "3 O and 1 In", "bonds_broken": "1 In–O and 1 Ga–O", "bonds_made": "2 In–O and 1 Ga–O"}, "atoms_within_3.5_Å_xyz": "O -0.46 -0.25 -0.54; O 0.46 0.25 0.54; In -1.25 1.73 0.21; Ga 0.33 -0.69 -2.42; In 2.60 0.15 0.18; O 0.29 -2.61 0.87; Ga 0.90 -1.48 2.17; In -1.59 -2.36 -0.13; O 2.12 -1.16 -1.51; O 0.92 1.08 -2.73; O 0.11 -0.14 3.16; O -1.51 0.04 -2.78; O -0.25 -2.53 -1.95; O -3.10 0.79 0.30; O -0.96 2.79 -1.49; Zn -3.05 -0.02 -1.57; O -0.96 2.61 2.02; O 2.71 -1.08 1.84", "its_own_atoms'_wavenumbers_cm⁻¹": [865, 430, 383, 329, 272, 240], "formation_energy_eV": {"r²SCAN": 0.67, "HSE06": 0.93, "DD-PBE0": 0.93, "HISS": 0.9, "HSE06, relaxed": 0.92}, "to_add_for_a_free_energy_eV": {"against": "0.2 bar of O₂"}}, {"charge": "−1", "starting_structures": "10, of which 7 trapped their charge on other atoms", "its_anions": [{"atom": "O", "its_metals_(and_how_many_O_each_has)": "Ga at 1.91 Å (4 O), Ga at 1.91 Å (5 O), In at 2.30 Å (6 O)", "Bader_charge_e": -1.05, "spin": 0.47}], "atoms_with_at_least_0.1_of_the_hole's_spin": [{"atom": "O", "its_metals_(and_how_many_O_each_has)": "Ga at 1.91 Å (4 O), Ga at 1.91 Å (5 O), In at 2.30 Å (6 O)", "Bader_charge_e": -1.05, "spin": 0.47, "is_the_defect's_own_atom": true}, {"atom": "O", "its_metals_(and_how_many_O_each_has)": "Ga at 1.82 Å (4 O), Ga at 1.93 Å (5 O), Ga at 2.06 Å (5 O)", "Bader_charge_e": -1.09, "spin": 0.39, "from_the_first_Å": 2.19, "is_the_defect's_own_atom": false}], "from_the_chosen_site_Å": 4.02, "film's_change": {"furthest_move": "In by 1.08 Å", "move_over_0.5_Å": "1 In, 4 O and 3 Ga", "bonds_broken": "2 In–O and 5 Ga–O", "bonds_made": "4 In–O and 1 Ga–O"}, "atoms_within_3.5_Å_xyz": "O 0.00 0.00 0.00; Ga -0.62 1.24 1.31; Ga -0.27 0.09 -1.89; O -1.92 -0.58 -0.88; In 1.18 -1.34 1.46; O 0.75 0.66 2.39; O -0.80 -2.09 1.59; O 1.56 0.37 -2.29; Ga -1.87 -2.12 0.09; O -0.27 2.80 0.39; O 2.78 -0.05 0.80; O -1.22 1.60 -2.28; In 2.83 1.15 -0.90; O -0.18 -1.48 -2.84; O -2.25 0.96 2.11; O 1.52 -2.98 0.03", "formation_energy_eV": {"r²SCAN": 0.02, "HSE06": 0.18, "DD-PBE0": -0.29, "HISS": -0.46, "HSE06, relaxed": 0.15}, "of_which_the_images'_correction_in_r²SCAN_eV": 0.08, "the_hole_as_it_relaxed_in_HSE06_directly,_with_that_method's_lengths_and_spins": {"its_anions": [{"atom": "O", "its_metals_(and_how_many_O_each_has)": "Ga at 1.91 Å (5 O), Ga at 1.92 Å (4 O), In at 2.33 Å (6 O)", "spin": 0.51}], "atoms_with_at_least_0.1_of_the_hole's_spin": [{"atom": "O", "its_metals_(and_how_many_O_each_has)": "Ga at 1.91 Å (5 O), Ga at 1.92 Å (4 O), In at 2.33 Å (6 O)", "spin": 0.51, "is_the_defect's_own_atom": true}, {"atom": "O", "its_metals_(and_how_many_O_each_has)": "Ga at 1.81 Å (4 O), Ga at 1.93 Å (5 O), Ga at 2.07 Å (5 O)", "spin": 0.41, "from_the_first_Å": 2.13, "is_the_defect's_own_atom": false}], "from_the_chosen_site_Å": 3.98, "from_the_other_charges'_forms_Å": {"0": 6.1, "−2": 0.6}, "film's_change": {"furthest_move": "O by 1.05 Å", "move_over_0.5_Å": "6 O, 1 In and 3 Ga", "bonds_broken": "3 In–O and 5 Ga–O", "bonds_made": "3 In–O and 1 Ga–O"}, "formation_energy_eV": {"HSE06, relaxed": 0.15}}}, {"charge": "−2", "starting_structures": "39", "it_is": "an oxide ion", "its_anions": [{"atom": "O", "its_metals_(and_how_many_O_each_has)": "Ga at 1.89 Å (5 O), Ga at 1.91 Å (4 O), In at 2.29 Å (6 O), In at 2.37 Å (5 O)", "Bader_charge_e": -1.33}], "from_the_chosen_site_Å": 4.57, "film's_change": {"furthest_move": "In by 1.12 Å", "move_over_0.5_Å": "1 In, 6 O and 3 Ga", "bonds_broken": "3 In–O and 5 Ga–O", "bonds_made": "4 In–O and 1 Ga–O"}, "atoms_within_3.5_Å_xyz": "O 0.00 0.00 0.00; Ga -0.76 -0.10 -1.73; Ga -1.02 0.98 1.27; In 0.70 -1.52 1.57; In 2.16 0.68 -0.68; O 0.23 0.46 2.53; O -2.39 -0.67 -0.72; O 1.11 0.15 -2.36; O 2.43 -0.32 1.12; O -0.85 2.64 0.46; O -1.30 -2.24 1.63; O -1.62 1.42 -2.29; O -0.70 -1.69 -2.68; Ga -2.39 -2.25 0.12; O 1.01 -3.19 0.17; O -2.66 0.76 2.14", "its_own_atoms'_wavenumbers_cm⁻¹": [632, 480, 328], "formation_energy_eV": {"r²SCAN": -1.36, "HSE06": -1.52, "DD-PBE0": -2.44, "HISS": -2.67, "HSE06, relaxed": -1.6}, "of_which_the_images'_correction_in_r²SCAN_eV": 0.39, "to_add_for_a_free_energy_eV": {"against": "0.2 bar of O₂"}}], "between_the_charges'_forms_in_r²SCAN_Å": {"0 and −1": 6.1, "0 and −2": 6.7, "−1 and −2": 0.6}, "levels_from_the_conduction_edge_eV": {"(0/−2)": {"r²SCAN": -1.01, "HSE06": -1.22, "DD-PBE0": -1.68, "HISS": -1.79, "HSE06, relaxed": -1.26}, "(0/−1)": {"r²SCAN": -0.65, "HSE06": -0.74, "DD-PBE0": -1.22, "HISS": -1.36, "HSE06, relaxed": -0.77}, "(−1/−2)": {"r²SCAN": -1.38, "HSE06": -1.7, "DD-PBE0": -2.15, "HISS": -2.21, "HSE06, relaxed": -1.75}}, "those_levels_over_the_valence_edge_eV": {"(0/−2)": {"r²SCAN": 0.69, "HSE06": 1.61, "DD-PBE0": 2.16, "HISS": 1.99, "HSE06, relaxed": 1.64}, "(0/−1)": {"r²SCAN": 1.05, "HSE06": 2.09, "DD-PBE0": 2.63, "HISS": 2.42, "HSE06, relaxed": 2.13}, "(−1/−2)": {"r²SCAN": 0.33, "HSE06": 1.13, "DD-PBE0": 1.7, "HISS": 1.57, "HSE06, relaxed": 1.15}}, "correlation_energy_U,_the_second_electron's_level_less_the_first's_eV": {"r²SCAN": -0.72, "HSE06": -0.96, "DD-PBE0": -0.93, "HISS": -0.85, "HSE06, relaxed": -0.98}, "stablest_of_these_charges_at_the_conduction_edge,_before_any_hop": {"r²SCAN": "−2", "HSE06": "−2", "DD-PBE0": "−2", "HISS": "−2", "HSE06, relaxed": "−2"}, "those_methods_agree_on_it": true, "notes": ["At charge 0, this is the form into which it settled while its hops were searched, 0.03 eV under the first search's lowest in r²SCAN.", "At charge −1, the film doesn't go back once the defect is undone, but in r²SCAN stays 0.07 eV over where it began.", "At charge −2, the film doesn't go back once the defect is undone, but in r²SCAN stays 0.07 eV over where it began.", "At charge −1, r²SCAN's search also reached a form that is 0.24 eV lower, but isn't counted, as it traps its charge on other atoms."], "note_on_the_runs": "A run of rough relaxations has up to four, with the time of all and the steps of the longest.", "run_times": ["rough r²SCAN relaxations of a search, in our DFT code, 40 runs (174 to 175 atoms): 200 to 1,305 s each on 4 vCPUs (AMD EPYC, AMD EPYC 9755, Intel Xeon).", "relaxations with a learned potential, and not DFT, 2 runs (175 atoms): 6 to 8 s each on one shared H100.", "r²SCAN relaxation and single point, in our DFT code, 7 runs (174 to 175 atoms): 213 to 411 s each on 8 vCPUs (AMD EPYC, Intel Xeon).", "single points in HSE06, DD-PBE0, HISS, with the search for lower states, in our DFT code, 4 runs (175 atoms): 39 to 124 s each on one H100.", "HSE06 relaxation and single point, in our DFT code, 4 runs (175 atoms): 28 to 65 s each on one H100.", "r²SCAN force constants by finite differences, in our DFT code, 4 runs (174 to 175 atoms): 247 to 1,032 s each on 8 vCPUs (AMD EPYC, Intel Xeon).", "the molecule O₂ in each method, in our DFT code (2 atoms): 42 s on one H200.", "HSE06 relaxation and single point, in our DFT code (175 atoms): 756 s on 16 vCPUs (AMD EPYC 9755).", "rough r²SCAN relaxations of a search, in our DFT code (174 atoms): 9 s on one H200.", "r²SCAN relaxation and single point, in our DFT code (174 atoms): 19 s on one H200.", "single points in HSE06, DD-PBE0, HISS, with the search for lower states, in our DFT code (174 atoms): 41 s on one H200.", "HSE06 relaxation and single point, in our DFT code (174 atoms): 30 s on one H200.", "single points in r²SCAN, HSE06, DD-PBE0, HISS, with the search for lower states, in our DFT code (174 atoms): 136 s on one H200.", "single points in HSE06, with the search for lower states, in our DFT code (174 atoms): 39 s on one H200."]}